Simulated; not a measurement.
{"conductor": "Ir (fcc)", "space_group": "Fm-3m (225)", "shape": "a free-standing (110) film", "atoms_in_the_bare_cut's_repeat": "Ir7", "nominal_thickness_nm_at_r²SCAN's_lattice": 0.95, "series": ["The (110) films of Ir (fcc)"], "about": "The ballistic conductance counts the channels that are open along the current, with the atoms at rest. It's the most that this perfect periodic structure could pass, with ideal contacts, and isn't a resistivity: a real line conducts far less once it's longer than a mean free path, and roughness can scatter its surface's states most.", "method": "Plane-wave PAW DFT in VASP, in r²SCAN, PBEsol, RPBE and PBEsol+SOC, at 450 eV, with the datasets Ir, about 15 Å of vacuum and no dipole correction. The structure is r²SCAN's, and in PBEsol and RPBE it's scaled evenly to that method's own bulk volume, without being relaxed again. PBEsol+SOC adds spin–orbit coupling to PBEsol's converged potential, without further self-consistency. The self-consistent run, which gives the work function, has a Gaussian smearing of 0.06 eV, and k-points that span 60 Å or more. In its fixed potential we took the bands and their slopes at 1796 k-points in r²SCAN, on a mesh that is 3 times as fine near the Fermi level. Our own script then continued each level linearly across its cell of that mesh, found the chemical potential at 300 K, and averaged the number of open channels over the electrons' energies. The bulk's values are calculated likewise, along the same direction. The nominal thickness is that of a layer that holds the conductor's atoms at the bulk's mean volume for an atom. The excess energy is at 0 K, over as much of the bulk crystal as its atoms make. 1 fΩ m² is 10⁻¹⁵ Ω m², and one quantum is 77.5 µS.", "structure_found_by": "It's a flat cut through the crystal. It keeps r²SCAN's bulk lattice along its plane, in the shortest repeat. PBEsol relaxed all its atoms, both as cut and from a shaken start with no symmetry. The shaken one ended no lower, to within 4 meV, so r²SCAN then relaxed the other. Longer repeats and other packings weren't searched, so it needn't be the lowest form, and a real film might reconstruct or break up. r²SCAN's relaxation has 0.1 eV of smearing, and k-points that span 40 Å or more. With those it also tried a start with parallel moments and one with mixed signs. No moment of 0.1 μB stayed that lowers the cell by 3 meV, so the final runs start with no spin.", "tests": "Our sums gave free electrons' exact conductance within 1% in one, two and three dimensions, but they can miscount at a node or a small gap, usually upwards, unless the mesh there is very fine. Several metals' bulk conductances are within about 1% of those that a second code, our DFT code, gave by another method, and CoSi's and CuAl2's within 3%. A finer mesh moved most tested bulks' by at most about 1%. In seven films, of Cu, Ru, Mo, NiAl, MoP, CoSi and NbAs, a cutoff of 600 eV, 5 Å more vacuum, denser k-points or a finer mesh for the bands moved r²SCAN's conductance by at most 1.1%, its excess energy by 0.4% and its work function by 0.03 eV (0.7%). ", "lab_check": "The conductance hasn't been checked against measurements. The work functions missed our check, on 24 clean faces of ten elements, in films of 1.5 nm or more, against Derry, Kern and Worth's recommended values (as arXiv:1902.07811 quotes them). On average r²SCAN's were 0.28 eV (5.9%) off, PBEsol's 0.20 eV (4.2%) and RPBE's 0.41 eV (8.7%), mostly too low, where our mark was 5%. Their changes between faces were 38 to 43% off, against a mark of 35%, though about 89% had the right sign.", "results": {"r²SCAN": {"ballistic_conductance_along": {"[1-10]": {"in_quanta_of_2e2_over_h_per_nm_of_width": 20.0, "per_area_of_the_cross_section_per_fOhm_m2": 1.63, "the_bulk's_per_fOhm_m2": 2.01, "over_the_bulk's": 0.812, "quanta_with_the_chemical_potential_shifted_by_eV": {"-0.2": 20.1, "-0.1": 20.8, "+0.1": 18.6, "+0.2": 18.8}, "conductivity_over_the_bulk's_if_all_states_had_one_lifetime": 0.547}, "[001]": {"in_quanta_of_2e2_over_h_per_nm_of_width": 16.7, "per_area_of_the_cross_section_per_fOhm_m2": 1.36, "the_bulk's_per_fOhm_m2": 2.02, "over_the_bulk's": 0.67, "quanta_with_the_chemical_potential_shifted_by_eV": {"-0.2": 18.2, "-0.1": 18.2, "+0.1": 14.6, "+0.2": 13.7}, "conductivity_over_the_bulk's_if_all_states_had_one_lifetime": 0.356}}, "density_of_states_at_the_chemical_potential_per_eV_and_atom_of_the_conductor": 1.37, "the_bulk's_density_of_states": 0.876, "work_function_eV": 5.05, "excess_energy_eV_per_atom": 0.587, "excess_energy_per_nominal_surface_J_m2": 3.14}, "PBEsol": {"lengths_scaled_by": 0.9951, "ballistic_conductance_along": {"[1-10]": {"in_quanta_of_2e2_over_h_per_nm_of_width": 20.5, "per_area_of_the_cross_section_per_fOhm_m2": 1.67, "the_bulk's_per_fOhm_m2": 2.04, "over_the_bulk's": 0.818, "quanta_with_the_chemical_potential_shifted_by_eV": {"-0.2": 20.1, "-0.1": 21.0, "+0.1": 18.8, "+0.2": 19.0}, "conductivity_over_the_bulk's_if_all_states_had_one_lifetime": 0.554}, "[001]": {"in_quanta_of_2e2_over_h_per_nm_of_width": 16.9, "per_area_of_the_cross_section_per_fOhm_m2": 1.38, "the_bulk's_per_fOhm_m2": 2.06, "over_the_bulk's": 0.671, "quanta_with_the_chemical_potential_shifted_by_eV": {"-0.2": 17.9, "-0.1": 18.7, "+0.1": 14.6, "+0.2": 14.1}, "conductivity_over_the_bulk's_if_all_states_had_one_lifetime": 0.357}}, "density_of_states_at_the_chemical_potential_per_eV_and_atom_of_the_conductor": 1.34, "the_bulk's_density_of_states": 0.895, "work_function_eV": 5.13, "excess_energy_eV_per_atom": 0.621, "excess_energy_per_nominal_surface_J_m2": 3.35}, "RPBE": {"lengths_scaled_by": 1.0091, "ballistic_conductance_along": {"[1-10]": {"in_quanta_of_2e2_over_h_per_nm_of_width": 20.2, "per_area_of_the_cross_section_per_fOhm_m2": 1.63, "the_bulk's_per_fOhm_m2": 1.99, "over_the_bulk's": 0.816, "quanta_with_the_chemical_potential_shifted_by_eV": {"-0.2": 19.8, "-0.1": 20.8, "+0.1": 18.6, "+0.2": 18.9}, "conductivity_over_the_bulk's_if_all_states_had_one_lifetime": 0.554}, "[001]": {"in_quanta_of_2e2_over_h_per_nm_of_width": 16.8, "per_area_of_the_cross_section_per_fOhm_m2": 1.35, "the_bulk's_per_fOhm_m2": 2.01, "over_the_bulk's": 0.673, "quanta_with_the_chemical_potential_shifted_by_eV": {"-0.2": 17.8, "-0.1": 18.5, "+0.1": 14.4, "+0.2": 13.9}, "conductivity_over_the_bulk's_if_all_states_had_one_lifetime": 0.361}}, "density_of_states_at_the_chemical_potential_per_eV_and_atom_of_the_conductor": 1.47, "the_bulk's_density_of_states": 0.967, "work_function_eV": 4.88, "excess_energy_eV_per_atom": 0.501, "excess_energy_per_nominal_surface_J_m2": 2.63}, "PBEsol+SOC": {"lengths_scaled_by": 0.9951, "ballistic_conductance_along": {"[1-10]": {"in_quanta_of_2e2_over_h_per_nm_of_width": 17.5, "per_area_of_the_cross_section_per_fOhm_m2": 1.43, "the_bulk's_per_fOhm_m2": 1.94, "over_the_bulk's": 0.736, "quanta_with_the_chemical_potential_shifted_by_eV": {"-0.2": 17.1, "-0.1": 18.0, "+0.1": 15.6, "+0.2": 15.6}, "conductivity_over_the_bulk's_if_all_states_had_one_lifetime": 0.445}, "[001]": {"in_quanta_of_2e2_over_h_per_nm_of_width": 13.9, "per_area_of_the_cross_section_per_fOhm_m2": 1.13, "the_bulk's_per_fOhm_m2": 1.95, "over_the_bulk's": 0.581, "quanta_with_the_chemical_potential_shifted_by_eV": {"-0.2": 13.1, "-0.1": 14.0, "+0.1": 12.5, "+0.2": 11.4}, "conductivity_over_the_bulk's_if_all_states_had_one_lifetime": 0.248}}, "density_of_states_at_the_chemical_potential_per_eV_and_atom_of_the_conductor": 1.49, "the_bulk's_density_of_states": 0.91}}, "agreement_on_the_conductance_per_area": {"[1-10]": {"range_across_methods_as_percent_of_their_mean": 15, "it_is": "below the bulk's in every method"}, "[001]": {"range_across_methods_as_percent_of_their_mean": 19, "it_is": "below the bulk's in every method"}}, "inside_the_film": {"about": "In r²SCAN. The shares of the conductance along [1-10] weigh each state by its projections on the atoms' spheres, which favour d orbitals.", "layers": 7, "spacings_of_the_top_layers_in_the_bulk_and_here_A": [[1.362, 1.17], [1.362, 1.46], [1.362, 1.323]], "percent_of_the_conductance_by_layer_from_the_top": [["Ir", 18.6], ["Ir", 14.1], ["Ir", 10.8], ["Ir", 13.1], ["Ir", 10.8], ["Ir", 14.1], ["Ir", 18.6]]}, "structure_in_r²SCAN": {"repeat_A": [[2.724, 0.0, 0.0], [0.0, 3.8524, 0.0]], "currents'_directions": {"[1-10]": [1.0, 0.0, 0.0], "[001]": [0.0, 1.0, 0.0]}, "atoms_A": [["Ir", 0.0, 0.0, 7.647], ["Ir", 1.362, 1.926, 8.817], ["Ir", 0.0, 0.0, 10.277], ["Ir", 1.362, 1.926, 11.6], ["Ir", 0.0, 0.0, 12.923], ["Ir", 1.362, 1.926, 14.383], ["Ir", 0.0, 0.0, 15.553]]}, "run_times": ["r²SCAN relaxation of a bulk crystal, in VASP, 2 runs (1 atoms): 13 to 29 s each on 16 vCPUs (AMD EPYC).", "r²SCAN bands of a bulk crystal, in VASP (1 atoms): 200 s on 16 vCPUs (AMD EPYC).", "PBEsol relaxation of a bulk crystal, in VASP, 2 runs (1 atoms): 6 to 26 s each on 16 vCPUs (AMD EPYC).", "PBEsol bands of a bulk crystal, in VASP (1 atoms): 95 s on 16 vCPUs (AMD EPYC).", "RPBE relaxation of a bulk crystal, in VASP, 2 runs (1 atoms): 7 to 15 s each on 16 vCPUs (AMD EPYC).", "RPBE bands of a bulk crystal, in VASP (1 atoms): 379 s on 16 vCPUs (AMD EPYC).", "PBEsol bands with spin–orbit coupling of a bulk crystal, in VASP (1 atoms): 740 s on 16 vCPUs (AMD EPYC).", "PBEsol relaxation of a film, in VASP, 2 runs (7 atoms): 76 to 168 s each on 16 vCPUs (Intel Xeon).", "r²SCAN relaxation of a film, in VASP (7 atoms): 227 s on 16 vCPUs (AMD EPYC).", "r²SCAN single point of a film, in VASP, 2 runs (7 atoms): 406 to 860 s each on 16 vCPUs (AMD EPYC).", "r²SCAN bands of a film, in VASP (7 atoms): 5,287 s on 16 vCPUs (AMD EPYC).", "r²SCAN single point of a bulk crystal, in VASP (1 atoms): 80 s on 16 vCPUs (AMD EPYC).", "PBEsol bands of a film, in VASP (7 atoms): 1,774 s on 16 vCPUs (AMD EPYC).", "PBEsol single point of a bulk crystal, in VASP (1 atoms): 35 s on 16 vCPUs (Intel Xeon).", "RPBE bands of a film, in VASP (7 atoms): 1,506 s on 16 vCPUs (Intel Xeon).", "RPBE single point of a bulk crystal, in VASP (1 atoms): 23 s on 16 vCPUs (Intel Xeon).", "PBEsol bands with spin–orbit coupling of a film, in VASP (7 atoms): 10,685 s on 16 vCPUs (AMD EPYC)."]}